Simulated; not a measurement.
{"material": "amorphous SiO₂/largely crystalline HfO₂ with an oxide layer of 75% Be and 25% Th", "family": "dipole layers between amorphous silica and largely crystalline hafnia", "design": {"dopant": "Be", "codopant": "Th", "share": 25}, "added_cations_1e14_per_cm2": {"Be": 5.44, "Th": 1.81}, "method": "Learned potentials made this structure. NEP89 quenched the two films, and PET-MAD relaxed them, and then, with every mass set to 25 u, melted the middle of the stack at 5000 K, held it at 3200 K for 4.5 ps, cooled it to 1400 K in 9 ps and then to 100 K, and relaxed it. r²SCAN at 500 eV (PAW, Γ point, dipole correction) then relaxed it for up to 12 steps, towards 0.12 eV/Å. Atoms tagged 0 stayed where the potentials put them, and those tagged 2 moved as one body. The undoped stacks' and crystalline oxides' values were calculated beforehand in the DFT code, with the same PAW files. A threshold shift is the vacuum step of a blank, which is the same stack with a layer of HfO₂, less this stack's.", "check_against_measurements": "This method missed its check: for six elements, differences between mean shifts were 0.32 V off, where 0.25 was allowed and predicting no change gives 0.44. That supports a large change's direction, and not its size. The other quantities are unchecked. No measured shift was compared for Be. No measured shift was compared for Th.", "limits": "There is no silicon channel, gate metal or fixed charge, and the layer was put at the interface by hand. The potentials have no explicit long-range electrostatics. PET-MAD's energies favour large dipoles more than r²SCAN's do, so it probably exaggerates differences between layers. The slab's free faces can set its gap. The melt's height is fixed by an assumed volume for each oxide, which the added thickness mostly repeats.", "note": "This is one small glass. Its step scatters from glass to glass by 0.6 to 1.2 V, depending on the layer, so only the mean of many is a prediction. A state's shares are as the DFT code divides it among the atoms, and another division would give other shares.", "zero_of_the_shifts": "The blank only adds HfO₂ to HfO₂, which should shift nothing, yet its vacuum step lies 0.26 ± 0.05 V from that of the stack with no layer, for an unknown cause. So the zero of these shifts is unsure by about that much, and those from the blank were mostly more negative than the measured ones. This layer's mean shift is negative from the blank and positive from the stack with no layer, so the calculation doesn't show which way it moves a threshold.", "threshold_shift_of_all_cells_V": {"mean": -0.109, "standard_error": 0.065, "cells": 127, "mean_from_the_stack_with_no_layer": 0.157}, "r2SCAN": {"vacuum_step_hafnia_less_silica_eV": -1.312, "slab_gap_eV": 4.146, "highest_filled_state_shares": {"Si": 0.0, "O": 0.94, "Hf": 0.03, "Be": 0.02, "Th": 0.01}, "lowest_empty_state_shares": {"Si": 0.0, "O": 0.38, "Hf": 0.61, "Be": 0.0, "Th": 0.0}, "threshold_shift_V": -0.83, "largest_force_left_eV_per_angstrom": 0.108, "dopants": {"Be": {"effective_coordination_number": 3.49, "oxygen_bond_angstrom": 1.61, "share_of_its_oxygens_on_Si": 0.47, "share_of_its_oxygens_on_Hf": 0.65}, "Th": {"effective_coordination_number": 4.62, "oxygen_bond_angstrom": 2.267, "share_of_its_oxygens_on_Si": 0.55, "share_of_its_oxygens_on_Hf": 0.55}}, "Si_O_Si_bridges": 39, "oxygens_on_one_Si": 18, "O_O_bonds": 0}, "structure_from_the_learned_potentials": {"cell_angstrom": [10.5, 10.5, 28.0], "elements": "Si Si O O O Si O Si Si O O Si O O Si O O O O O O Si O O Si Si Si Si O O O Si O O O O Si O Si O O O O O Si O O O Si O O Si O Si O O Si O O O Si O Si O O O O O Si O Si O Hf O Hf O O O O O O O O O Hf Hf Hf Hf O O O O O O O Hf Hf Hf O O O O O Hf Hf O O O O Hf O Hf O O O Hf O Hf Hf O Hf O O Hf O O O O Hf Hf Hf O Hf O O O O O Hf O Hf O O O O Be O Be O O O Be Be O O Be Th O O Be Th O", "tags": "110100111011100001001011010000100110001000000011011111000101111100111011111111111121212121222112112221222221222212122122121212212121112121111222111111111111111111", "positions_angstrom": [[10.205, 6.955, 11.797], [5.642, 7.484, 9.354], [6.332, 1.3, 5.071], [9.053, 5.39, 15.234], [5.314, 8.679, 8.279], [4.929, 1.329, 5.925], [4.314, 1.099, 12.252], [7.918, 4.24, 10.44], [7.039, 8.258, 15.597], [9.841, 3.925, 6.798], [7.011, 5.476, 10.924], [10.493, 4.187, 12.035], [0.771, 5.682, 12.21], [1.359, 10.039, 5.318], [8.41, 9.022, 7.265], [3.289, 8.158, 5.498], [5.456, 6.79, 6.294], [9.442, 4.646, 10.917], [3.045, 9.826, 7.511], [9.927, 9.384, 6.836], [4.417, 6.501, 9.859], [8.284, 3.799, 7.26], [2.932, 2.215, 10.056], [1.082, 3.19, 11.421], [10.483, 0.13, 5.963], [0.794, 9.766, 11.689], [7.74, 1.018, 5.846], [6.879, 6.454, 6.989], [4.402, 2.863, 6.005], [0.426, 1.409, 6.833], [2.192, 10.462, 11.39], [3.821, 6.833, 6.277], [3.861, 0.31, 5.235], [6.851, 0.448, 10.854], [7.016, 7.075, 14.453], [8.003, 7.577, 6.66], [0.567, 2.962, 7.224], [3.082, 6.84, 7.756], [1.728, 3.312, 9.945], [7.867, 2.301, 6.832], [8.279, 9.181, 8.857], [9.19, 0.723, 5.092], [6.716, 6.516, 8.608], [3.444, 5.372, 5.651], [4.472, 10.071, 8.284], [1.948, 3.514, 6.65], [0.03, 10.353, 12.951], [4.231, 10.479, 9.818], [2.856, 9.693, 5.88], [9.181, 6.91, 13.002], [7.432, 2.925, 11.204], [3.343, 5.714, 8.929], [6.025, 8.2, 10.754], [6.748, 9.498, 11.485], [8.104, 3.951, 8.852], [0.556, 2.949, 8.842], [3.469, 4.04, 6.6], [3.008, 8.88, 16.724], [7.447, 10.14, 6.627], [8.294, 9.002, 11.531], [3.486, 3.12, 15.824], [9.255, 8.12, 19.275], [0.884, 2.089, 15.7], [0.932, 8.096, 11.958], [3.98, 4.497, 8.105], [5.157, 0.792, 7.458], [2.181, 4.908, 9.743], [9.677, 7.291, 10.296], [3.421, 0.885, 10.891], [7.414, 4.981, 6.564], [9.154, 8.847, 10.17], [10.424, 9.838, 10.306], [7.561, 3.708, 18.434], [9.888, 3.689, 13.375], [5.545, 2.682, 13.189], [4.617, 3.339, 14.754], [0.034, 8.213, 16.898], [5.516, 2.947, 19.098], [3.569, 4.326, 16.902], [7.808, 9.606, 14.979], [6.194, 5.339, 18.676], [10.025, 0.24, 18.045], [2.295, 9.645, 22.92], [5.648, 8.756, 16.221], [2.293, 2.96, 21.395], [0.426, 1.831, 18.748], [5.792, 8.209, 21.4], [7.487, 7.03, 18.782], [4.043, 6.806, 20.914], [5.452, 0.748, 14.581], [9.295, 9.641, 22.925], [7.543, 9.328, 21.108], [2.292, 1.584, 22.867], [5.837, 8.056, 19.252], [3.654, 9.474, 14.336], [4.045, 0.295, 22.492], [2.154, 6.795, 13.453], [8.439, 3.342, 14.701], [2.294, 6.835, 22.87], [0.544, 9.328, 21.104], [0.546, 6.807, 20.913], [6.069, 9.563, 12.95], [0.543, 4.078, 21.102], [5.793, 2.961, 21.395], [7.544, 0.294, 22.493], [2.291, 4.393, 22.921], [7.542, 6.808, 20.914], [3.784, 1.778, 16.738], [4.042, 1.557, 20.911], [7.544, 5.544, 22.493], [0.546, 1.556, 20.909], [9.294, 2.96, 21.394], [8.763, 5.415, 18.278], [5.795, 4.389, 22.924], [3.112, 6.59, 15.173], [4.043, 5.544, 22.496], [7.545, 1.556, 20.91], [9.948, 6.231, 16.828], [0.544, 5.544, 22.492], [9.294, 6.831, 22.868], [0.418, 9.085, 18.63], [4.044, 4.079, 21.107], [2.206, 8.335, 19.313], [9.294, 8.21, 21.399], [2.017, 0.505, 18.883], [4.047, 9.331, 21.103], [9.294, 1.58, 22.863], [9.88, 1.807, 15.104], [2.295, 8.211, 21.398], [4.35, 10.326, 16.029], [0.544, 0.295, 22.491], [2.065, 2.999, 15.014], [4.21, 4.693, 18.824], [7.685, 3.202, 16.596], [5.793, 9.638, 22.929], [1.236, 5.684, 16.828], [9.294, 4.391, 22.922], [2.628, 3.16, 19.248], [3.774, 1.417, 18.83], [4.685, 10.3, 18.157], [3.964, 8.332, 18.412], [5.795, 1.579, 22.862], [7.544, 4.079, 21.105], [5.791, 6.83, 22.87], [6.928, 4.177, 13.714], [7.525, 1.522, 11.702], [3.729, 7.072, 12.478], [4.657, 10.294, 13.4], [7.896, 7.58, 16.84], [7.468, 1.505, 13.34], [1.351, 8.275, 14.52], [6.868, 0.131, 14.039], [2.783, 5.861, 16.601], [3.668, 6.415, 17.958], [0.657, 2.832, 17.111], [8.4, 6.356, 14.18], [5.66, 6.009, 12.548], [4.718, 4.12, 12.151], [9.208, 2.85, 19.272], [2.798, 8.353, 15.273], [10.244, 9.841, 15.062], [1.451, 0.567, 15.762]]}, "structure_after_r2SCAN": {"cell_angstrom": [10.5, 10.5, 28.0], "elements": "Si Si O O O Si O Si Si O O Si O O Si O O O O O O Si O O Si Si Si Si O O O Si O O O O Si O Si O O O O O Si O O O Si O O Si O Si O O Si O O O Si O Si O O O O O Si O Si O Hf O Hf O O O O O O O O O Hf Hf Hf Hf O O O O O O O Hf Hf Hf O O O O O Hf Hf O O O O Hf O Hf O O O Hf O Hf Hf O Hf O O Hf O O O O Hf Hf Hf O Hf O O O O O Hf O Hf O O O O Be O Be O O O Be Be O O Be Th O O Be Th O", "tags": "110100111011100001001011010000100110001000000011011111000101111100111011111111111121212121222112112221222221222212122122121212212121112121111222111111111111111111", "positions_angstrom": [[10.171, 7.11, 11.841], [5.635, 7.477, 9.352], [6.332, 1.3, 5.071], [9.012, 5.799, 15.398], [5.314, 8.679, 8.279], [4.929, 1.329, 5.925], [4.284, 1.208, 12.237], [7.823, 4.268, 10.432], [6.928, 8.507, 15.62], [9.841, 3.925, 6.798], [6.977, 5.553, 10.927], [10.458, 4.323, 12.079], [0.729, 5.842, 12.154], [1.359, 10.039, 5.318], [8.41, 9.022, 7.265], [3.289, 8.158, 5.498], [5.456, 6.79, 6.294], [9.334, 4.605, 10.986], [3.045, 9.826, 7.511], [9.927, 9.384, 6.836], [4.408, 6.5, 9.866], [8.284, 3.799, 7.26], [2.9, 2.293, 10.076], [1.034, 3.307, 11.459], [10.483, 0.13, 5.963], [0.744, 9.931, 11.684], [7.74, 1.018, 5.846], [6.879, 6.454, 6.989], [4.402, 2.863, 6.005], [0.426, 1.409, 6.833], [2.174, 10.538, 11.377], [3.821, 6.833, 6.277], [3.861, 0.31, 5.235], [6.722, 0.422, 10.662], [6.94, 7.288, 14.506], [8.003, 7.577, 6.66], [0.567, 2.962, 7.224], [3.082, 6.84, 7.756], [1.679, 3.365, 9.971], [7.867, 2.301, 6.832], [8.279, 9.181, 8.857], [9.19, 0.723, 5.092], [6.716, 6.516, 8.608], [3.444, 5.372, 5.651], [4.472, 10.071, 8.284], [1.948, 3.514, 6.65], [0.005, 10.608, 12.912], [4.171, 10.516, 9.799], [2.856, 9.693, 5.88], [9.166, 7.077, 13.063], [7.178, 2.984, 11.132], [3.334, 5.716, 8.926], [5.992, 8.197, 10.759], [6.644, 9.556, 11.455], [8.104, 3.951, 8.852], [0.556, 2.949, 8.842], [3.469, 4.04, 6.6], [2.887, 9.155, 16.752], [7.447, 10.14, 6.627], [8.213, 9.108, 11.553], [3.407, 3.393, 15.845], [8.987, 8.527, 19.334], [0.743, 2.396, 15.741], [0.865, 8.272, 12.011], [3.98, 4.497, 8.105], [5.157, 0.792, 7.458], [2.144, 4.947, 9.723], [9.625, 7.382, 10.348], [3.407, 0.958, 10.877], [7.414, 4.981, 6.564], [9.098, 8.937, 10.205], [10.355, 9.945, 10.316], [7.326, 4.105, 18.551], [9.952, 4.043, 13.53], [5.581, 2.778, 13.238], [4.561, 3.522, 14.784], [-0.146, 8.668, 16.986], [5.255, 3.304, 19.172], [3.42, 4.613, 16.93], [7.722, 9.794, 14.938], [5.936, 5.714, 18.745], [9.756, 0.738, 18.206], [2.009, 10.039, 22.987], [5.551, 9.038, 16.234], [2.006, 3.354, 21.461], [0.225, 2.322, 18.812], [5.506, 8.603, 21.467], [7.218, 7.417, 18.853], [3.757, 7.2, 20.981], [5.389, 0.907, 14.574], [9.008, 10.035, 22.992], [7.256, 9.722, 21.174], [2.006, 1.978, 22.934], [5.563, 8.422, 19.327], [3.531, 9.713, 14.38], [3.759, 0.689, 22.558], [2.038, 6.995, 13.511], [8.514, 3.826, 14.938], [2.007, 7.229, 22.936], [0.257, 9.722, 21.171], [0.26, 7.201, 20.98], [5.921, 9.636, 12.906], [0.257, 4.472, 21.168], [5.507, 3.355, 21.461], [7.258, 0.688, 22.56], [2.005, 4.787, 22.988], [7.255, 7.202, 20.98], [3.659, 2.058, 16.784], [3.756, 1.951, 20.977], [7.257, 5.938, 22.56], [0.259, 1.95, 20.976], [9.007, 3.354, 21.461], [8.519, 5.809, 18.426], [5.508, 4.783, 22.99], [2.913, 6.837, 15.265], [3.757, 5.938, 22.562], [7.258, 1.95, 20.977], [9.792, 6.672, 17.057], [0.258, 5.938, 22.559], [9.008, 7.225, 22.934], [0.143, 9.581, 18.723], [3.757, 4.473, 21.173], [1.909, 8.728, 19.38], [9.007, 8.604, 21.465], [1.751, 0.881, 18.93], [3.76, 9.725, 21.17], [9.007, 1.974, 22.93], [9.74, 2.102, 15.119], [2.008, 8.605, 21.464], [4.249, 10.583, 16.063], [0.258, 0.689, 22.557], [1.962, 3.272, 15.071], [3.968, 5.015, 18.867], [7.568, 3.594, 16.735], [5.506, 10.032, 22.995], [1.05, 6.059, 17.046], [9.008, 4.785, 22.988], [2.326, 3.49, 19.298], [3.534, 1.731, 18.874], [4.429, 10.602, 18.237], [3.673, 8.657, 18.516], [5.508, 1.973, 22.928], [7.258, 4.473, 21.171], [5.504, 7.224, 22.936], [6.982, 4.247, 13.809], [7.296, 1.543, 11.52], [3.64, 7.142, 12.562], [4.554, 10.459, 13.402], [7.746, 7.892, 16.91], [7.283, 1.446, 13.091], [1.224, 8.536, 14.551], [6.76, 0.229, 13.941], [2.581, 6.167, 16.696], [3.434, 6.734, 18.038], [0.404, 3.213, 17.088], [8.364, 6.68, 14.271], [5.623, 6.118, 12.543], [4.742, 4.229, 12.208], [8.987, 3.281, 19.358], [2.65, 8.618, 15.312], [10.146, 10.132, 15.018], [1.281, 0.874, 15.875]]}, "run_times": ["melt and quench of 2 cells with the learned potential PET-MAD, 64 runs (162 atoms): 2,350 to 7,315 s each on 4 vCPUs (AMD EPYC, Intel Xeon).", "r²SCAN relaxation, 128 runs (162 atoms): 141 to 1,270 s each on 16 vCPUs (AMD EPYC, Intel Xeon).", "HSE06 single point, 4 runs (162 atoms): 645 to 1,052 s each on 16 vCPUs (AMD EPYC, Intel Xeon)."]}